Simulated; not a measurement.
{"formula": "PbGaCl3", "space_group": "C2/m", "property": "relaxed structure and formation energy", "method": {"name": "r²SCAN+rVV10", "program": "dft", "known_error": "On layered crystals in our tests, it missed measured formation enthalpies by 0.08 eV per atom and volumes by 1.9% on average. Its competing phases and elements may have used any of our builds. Put on one zero, their energies agreed within 0.13 meV per atom in nine of ten, but about one magnetic run in fifty ended in another state."}, "notes": ["The values with spin–orbit coupling rest on a further run, with no atom moved. All the others leave it out. In our tests on four compounds of Pb, formation energies lay 0.12 eV per atom below measured enthalpies on average without the coupling, and 0.03 below with it.", "The hull is built from a list of measured and predicted phases of these elements, in the same method. Most of those were relaxed by a learned potential and then loosely by DFT, which in a few left the potential's cell as it was.", "Without spin–orbit coupling, which lowers free atoms of Tl, Pb, Bi and Po, the cohesive energy is too high.", "A label such as Cl1 counts that element's sites, in the structure's order.", "The formation energy is relative to fcc Pb, α-Ga and Cl₂ molecules.", "Without spin–orbit coupling, the gap in r²SCAN+rVV10 of a halide of Tl or Pb is typically about 10% too narrow.", "With spin–orbit coupling a gap in r²SCAN+rVV10 is usually too narrow, so it needn't be nearer the real one than the gap without."], "values": {"formation_energy_eV_per_atom": -1.149, "energy_above_hull_meV_per_atom": 106, "cohesive_energy_eV_per_atom": 3.16, "band_gap_eV": 3.14, "gap_is_direct": false, "least_direct_gap_eV": 3.25, "density_g_per_cm3": 4.38, "volume_Å3_per_atom": 29.07, "magnetic_order": "none", "formation_energy_with_spin_orbit_eV_per_atom": -1.085, "band_gap_with_spin_orbit_eV": 2.61, "least_direct_gap_with_spin_orbit_eV": 2.73, "dimensions_of_bonding": 2, "is_polar": false, "nearest_neighbours_Å": {"Ga–Cl": 2.74, "Pb–Cl": 2.9}, "neighbours": {"Pb": "7 Cl at 2.90 to 2.99 Å", "Ga": "5 Cl (1 at 2.74, 2 at 2.82 and 2 at 3.26 Å) [1 more Cl at 3.49 Å]", "Cl1": "2 Ga at 2.82 Å and 2 Pb at 2.96 and 2.99 Å", "Cl2": "3 Ga (1 at 2.74 and 2 at 3.26 Å) and 2 Pb at 2.98 Å", "Cl3": "3 Pb (2 at 2.90 and 1 at 2.91 Å)"}, "lowest_mixture_of_other_formulas": [{"formula": "PbCl2", "space_group": "Pnma", "share_of_atoms": 0.6, "formation_energy_eV_per_atom": -1.464, "structure_is_from": "the Materials Project"}, {"formula": "GaCl2", "space_group": "C2/m", "share_of_atoms": 0.3, "formation_energy_eV_per_atom": -1.258, "structure_is_by_analogy": true}, {"formula": "Ga", "share_of_atoms": 0.1}], "energy_above_that_mixture_meV_per_atom": 106}, "structure": {"cell": {"a": 16.855, "b": 4.346, "c": 9.234, "beta": 120.73}, "sites": [["Pb", "4i", 0.1565, 0, 0.0654], ["Ga", "4i", 0.3887, 0, 0.5582], ["Cl", "4i", 0.0368, 0, 0.2175], ["Cl", "4i", 0.2693, 0, 0.6772], ["Cl", "4i", 0.3478, 0, 0.1472]], "relaxed_in": "r²SCAN+rVV10", "before_relaxation": {"source": "a calculated one from the Alexandria database", "space_group": "C2/m", "cell": {"a": 17.391, "b": 4.456, "c": 9.442, "beta": 121.49}, "sites": [["Pb", "4i", 0.1553, 0, 0.0579], ["Ga", "4i", 0.3836, 0, 0.5637], ["Cl", "4i", 0.0379, 0, 0.2148], ["Cl", "4i", 0.2712, 0, 0.6879], ["Cl", "4i", 0.3461, 0, 0.1461]]}}, "notes_on_the_results": {"notes": ["DFT reaches this structure both by itself and after a learned potential has taken the relaxation's first steps. No distortion of lower symmetry was looked for, except any that an order of spins or orbitals brings, so the crystal may be unstable against one.", "Through its 7 Cl, Pb shares edges with 5 Pb and 3 Ga, and corners with 4 Ga. Through its 5 Cl, Ga shares edges with 3 Pb and 4 Ga, and corners with 4 Pb.", "The strongest bonds, judged by their lengths, form layers, and the shortest contact between those is Ga–Cl at 3.26 Å.", "The GaCl₂ in the mixture lies 30 meV per atom below a measured form, which is in space group Pnna (COD 2107309).", "Another structure of this formula, one built by analogy with a form of PbInCl₃, in space group Cmcm, lies 19 meV per atom above the crystal.", "No moments survive from a start with parallel spins.", "The band gap is indirect, from Γ to the zone-boundary point k = (0, 0, 0.5). The least direct gap lies at the zone-boundary point k = (1, 0, −0.5). Here k is in the reciprocal axes of the conventional cell."]}, "run_times": {"relaxation_and_ground_state": ["The learned potential PET-MAD, first guess at the structure, which DFT may not use (10 atoms): 8 s on 4 vCPUs (AMD EPYC).", "r²SCAN+rVV10 single point, 3 runs (10 atoms): from 10 s (24 k-points) to 21 s (36 k-points, spin-polarised) on 4 vCPUs (Intel Xeon), summing to 44 s.", "r²SCAN+rVV10 relaxation, 2 runs (10 atoms): 7 s (135 k-points, 2 steps) and 18 s (36 k-points, 8 steps) on 16 vCPUs (Intel Xeon).", "r²SCAN+rVV10 relaxation, 2 runs (10 atoms, 24 k-points): 9 s (4 steps) and 20 s (5 steps) on 4 vCPUs (Intel Xeon).", "r²SCAN+rVV10 single point with band energies (10 atoms, 40 k-points, bands at 86 k-points): 13 s on 16 vCPUs (Intel Xeon).", "r²SCAN+rVV10 single point with band energies, 2 runs (10 atoms, 40 k-points): 15 s (bands at 11 k-points) and 25 s (bands at 37 k-points) on 4 vCPUs (Intel Xeon).", "r²SCAN+rVV10+SOC single point with band energies, 2 runs (10 atoms, 24 k-points): 7 s (bands at 11 k-points) and 15 s (with a search for the band edges over many further k-points) on 16 vCPUs (Intel Xeon).", "Together these used 24 vCPU-minutes."]}}